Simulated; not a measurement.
{"formula": "Sr3LaTa3O12", "space_group": "R3m", "property": "refractive index and optical absorption", "method": {"name": "r²SCAN by independent particles, moved to HSE06's gap, without excitons, local fields, phonons or spin–orbit coupling", "program": "dft", "known_error": "In our tests on 54 crystals with direct gaps over 1.2 eV, it missed the refractive index measured below the gap by 3% on average, while Abbe numbers were about a quarter too high, and absorption near the edge was often only half the measured."}, "notes": ["r²SCAN misplaces the f levels of La, so the transitions from or to them are unreliable.", "The onsets share the error of HSE06's gap. In our tests on 35 oxides of early transition metals to which it gave over 4 eV, HSE06's gap was always wider than the measured one, mostly an edge of absorption, by 1.0 eV on average.", "The remaining notes are on the crystal's structure and ground state.", "In a wide-gap oxide of Ti, V, Nb, Ta, Mo or W, the gap in r²SCAN is typically 0 to 15% below the measured edge of absorption, by our tests.", "With spin–orbit coupling a gap in r²SCAN is usually too narrow, so it needn't be nearer the real one than the gap without."], "caution": "Some of these results are doubtful; see the notes after them.", "structure": {"cell": {"a": 5.638, "c": 27.169}, "sites": [["Sr", "3a", 0, 0, 0], ["Sr", "3a", 0, 0, 0.1495], ["Sr", "3a", 0, 0, 0.5722], ["La", "3a", 0, 0, 0.4277], ["Ta", "3a", 0, 0, 0.2852], ["Ta", "3a", 0, 0, 0.7091], ["Ta", "3a", 0, 0, 0.8616], ["O", "9b", 0.1628, 0.8372, 0.4951], ["O", "9b", 0.1663, 0.8337, 0.9103], ["O", "9b", 0.1666, 0.8334, 0.3261], ["O", "9b", 0.1693, 0.8307, 0.7418]], "relaxed_in": "r²SCAN", "starting_structure": "a calculated one from the Materials Project"}, "values": {"refractive_index_at_long_wavelengths": 2.08, "electronic_permittivity": 4.31, "refractive_index_at_589_nm": 2.12, "refractive_index_at_589_nm_by_polarisation": {"across c": 2.14, "along c": 2.08}, "birefringence_at_long_wavelengths": 0.054, "birefringence_at_589_nm": 0.058, "abbe_number": 33, "onset_of_direct_absorption_at_1_per_μm_eV": 5.13, "onset_above_band_gap_eV": 0.35, "onset_of_direct_absorption_at_10_per_μm_eV": 5.46, "direct_absorption_at_589_nm_per_μm": 0, "efficiency_of_an_ideal_solar_cell_0.5_μm_thick_by_direct_absorption_percent": 0.0}, "ground_state": {"method": "r²SCAN", "program": "dft", "energy_above_hull_meV_per_atom": 33, "magnetic_order": "none"}, "notes_on_the_results": {"notes": ["Every transition is moved up by 0.96 eV, which makes the least direct gap 4.79 eV, as in HSE06. That is also its band gap.", "The transition across r²SCAN's least direct gap, at Γ, is forbidden or nearly so: its Kane energy 2|p|²/m is under 0.01 eV. The first transition at that point whose mean Kane energy is 1 eV or more lies 0.37 eV higher.", "Direct absorption that is under 1 per μm, but can still matter in a thick piece, begins at the least direct gap of 4.79 eV.", "Some polarisation reaches 1 per μm at 4.94 eV, and at 5.15 eV all of them do, a spread of 0.21 eV. By axis, it is first reached at 5.15 eV across c and 4.94 eV along c.", "Up to 12 eV, the mean ε₂, smoothed, has peaks of 6.9 at 7.3 eV and 5.3 at 10.2 eV.", "Spin–orbit coupling, which is left out, narrows the least direct gap by 0.11 eV, and may move the onsets by as much."]}, "run_times": {"this_property": ["HSE06 single point with band energies (19 atoms, 25 k-points, bands at 4 k-points): 28 s on 16 vCPUs (AMD EPYC).", "r²SCAN single point with independent-particle optics, 2 runs (19 atoms, 64 k-points): 23 s (1 k-point for the optics, 75 empty bands) and 25 min (97 empty bands) on 4 vCPUs (AMD EPYC).", "Together these used 1.8 vCPU-hours."]}}